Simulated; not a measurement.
{"formula": "Ti2AuZn3", "space_group": "Fmmm", "property": "magnetic ground state among collinear orders", "method": {"name": "r²SCAN", "program": "dft", "known_error": "On metals with no moment on V to Ni or in an f shell in our tests, it told rightly whether a magnet has a net moment or is an antiferromagnet in 4 of 7, gave moments to 7 of 18 that have no magnetic order, and made weak magnets' moments several times too large. Its competing phases and elements may have used any of our builds. Put on one zero, their energies agreed within 0.13 meV per atom in nine of ten, but about one magnetic run in fifty ended in another state."}, "notes": ["The moments are spins alone, and a site's is that within a sphere whose radius is about 0.4 of its atom's shortest bond.", "A label such as Ti1 counts that element's sites, in the structure's order.", "The values with spin–orbit coupling rest on a further run, with no atom moved and the spins started along c. All the others leave it out.", "r²SCAN can give a metal moments that are too large, or that the real one lacks, and can choose the wrong order."], "caution": "Some of these results are doubtful; see the notes after them.", "values": {"magnetic_order": "antiferromagnetic", "kind_of_order_is_decided_in_this_method": false, "net_moment_μB_per_formula_unit": 0.0, "site_moments_μB": {"Ti1": [0.78, -0.78], "Ti2": [0.74, -0.74]}, "with_spin_orbit": {"sizes_of_spin_moments_μB": {"Ti": 0.75}}, "without_it_on_the_same_k_points": {"sizes_of_spin_moments_μB": {"Ti": 0.76}}, "list_of_orders": [{"order": "the ground state's order (spins opposed in none of the Ti2–Ti2 pairs at 2.81 Å, none of the Ti1–Ti1 pairs at 2.87 Å, all at 4.32 Å and half of the Ti1–Ti2 pairs at 4.33 Å)", "energy_meV_per_magnetic_atom": -2.7}, {"order": "parallel spins", "energy_meV_per_magnetic_atom": 0}, {"order": "spins opposed in none of the Ti2–Ti2 pairs at 2.81 Å, none of the Ti1–Ti1 pairs at 2.87 Å, none at 4.32 Å and all of the Ti1–Ti2 pairs at 4.33 Å", "energy_meV_per_magnetic_atom": 3.3}, {"order": "spins opposed in all of the Ti2–Ti2 pairs at 2.81 Å, none of the Ti1–Ti1 pairs at 2.87 Å, none at 4.32 Å and half of the Ti1–Ti2 pairs at 4.33 Å (0.3 to 0.8 μB on Ti)", "energy_meV_per_magnetic_atom": 32}]}, "structure": {"cell": {"a": 5.75, "b": 8.637, "c": 14.991}, "sites": [["Ti", "8f", 0.25, 0.25, 0.25], ["Ti", "8g", 0.2462, 0, 0], ["Au", "8i", 0, 0, 0.1666], ["Zn", "8i", 0, 0, 0.3369], ["Zn", "16m", 0, 0.2448, 0.4187]], "relaxed_in": "r²SCAN", "starting_structure": "a calculated one from the Alexandria database"}, "ground_state": {"method": "r²SCAN", "program": "dft", "energy_above_hull_meV_per_atom": 35}, "notes_on_the_results": {"notes": ["By their coarse meshes of k-points, the list's energies can be several meV off.", "The magnetic order is undecided, since the lowest states are too close to rank with confidence. One of them has a net moment of 1.9 μB per formula unit, and the values are for another. Spins are parallel out to 2.92 Å, and opposed in all of the Ti1–Ti1 pairs at 4.32 Å and in all of the Ti2–Ti2 pairs at 4.32 Å. The spins form (010) layers 2.2 Å apart, two up and two down.", "This is the lowest state found from 17 collinear starts. The list's distances and energies, per Ti, are from rougher runs with fewer k-points, on the structure relaxed from parallel spins. With the two compared states relaxed and with the full k-points, this state lies 3.6 meV per Ti below parallel spins. The list leaves out further states, from +5.9 up."]}}